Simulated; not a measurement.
{"formula": "K3LuSi2O7", "space_group": "P6_3/mmc", "property": "phonon spectrum", "method": {"name": "harmonic phonons by finite displacements in r²SCAN", "program": "Our DFT code for the forces and phonopy 4.13 for the interpolation, with our own scripts for the force constants and sums", "known_error": "In our tests of r²SCAN, 11 of 136 crystals with a measured structure had an imaginary mode, and in 7 crystals whose lowest mode was at 20i to 73i cm⁻¹, VASP's lay within 9 cm⁻¹ of it."}, "notes": ["The force constants are from frozen waves at 4 distinct wavevectors, on a superlattice that is at least 11 Å across.", "The LO–TO splitting is from Born charges and ε∞ found by perturbation theory in our DFT code with r²SCAN.", "The optical frequencies at Γ are without the shift of the longitudinal modes.", "The zone's boundary is listed only where a wave doubles the cell.", "The dispersion's lines are in the reciprocal axes of the conventional cell, and run from Γ up to the wave that doubles the primitive cell. A point with * is interpolated, which is least sure for the lowest branches, and can make a real mode imaginary. At ζ = 0 the longitudinal modes have their shift for that direction.", "A negative frequency is an imaginary one.", "The remaining notes are on the crystal's structure and ground state.", "The gap in r²SCAN is typically 20 to 30% too narrow, by our tests."], "caution": "Some of these results are doubtful; see the notes after them.", "structure": {"cell": {"a": 5.723, "c": 13.979}, "sites": [["K", "2b", 0, 0, 0.25], ["K", "4f", "1/3", "2/3", 0.5892], ["Lu", "2a", 0, 0, 0], ["Si", "4f", "1/3", "2/3", 0.1318], ["O", "2c", "1/3", "2/3", 0.25], ["O", "12k", 0.1781, 0.3562, 0.0952]], "relaxed_in": "r²SCAN", "starting_structure": "a measured one from the Crystallography Open Database"}, "values": {"has_imaginary_modes": true, "most_imaginary_frequency_cm-1": -34, "most_imaginary_at": "Γ", "highest_frequency_cm-1": 1103, "optical_frequencies_at_gamma_cm-1": [-34, -34, 56, 56, 87, 87, 104, 104, 111, 112, 118, 119, 127, 127, 128, 129, 140, 142, 142, 145, 145, 156, 156, 157, 157, 158, 158, 163, 163, 176, 181, 184, 184, 191, 191, 199, 199, 233, 249, 311, 311, 342, 342, 351, 351, 372, 376, 376, 388, 457, 484, 484, 490, 490, 510, 510, 513, 513, 514, 641, 648, 878, 928, 928, 929, 929, 935, 935, 936, 936, 942, 961, 975, 1045, 1102], "highest_longitudinal_frequency_at_gamma_cm-1": 1103, "frequencies_at_zone_boundary_cm-1": {"M": [29, 32, 73, 85, 91, 99, 100, 102, 107, 113, 120, 124, 124, 126, 131, 131, 132, 132, 137, 142, 142, 147, 148, 160, 162, 168, 176, 178, 181, 181, 182, 195, 195, 196, 200, 201, 213, 218, 225, 226, 232, 243, 303, 316, 326, 328, 331, 340, 352, 362, 383, 392, 465, 472, 484, 487, 507, 507, 511, 514, 533, 536, 638, 640, 869, 881, 929, 930, 935, 935, 943, 946, 951, 952, 1030, 1048, 1053, 1056], "A": [38, 38, 38, 38, 42, 42, 42, 42, 86, 86, 112, 112, 122, 122, 126, 126, 126, 126, 127, 127, 140, 140, 140, 140, 156, 156, 156, 156, 158, 158, 172, 172, 172, 172, 191, 191, 197, 197, 197, 197, 266, 266, 323, 323, 323, 323, 368, 368, 368, 368, 380, 380, 487, 487, 487, 487, 511, 511, 511, 511, 515, 515, 644, 644, 929, 929, 929, 929, 931, 931, 935, 935, 935, 935, 970, 970, 1102, 1102], "L": [53, 53, 74, 74, 92, 92, 102, 102, 112, 112, 124, 124, 124, 124, 128, 128, 132, 132, 139, 139, 149, 149, 155, 155, 155, 155, 169, 169, 182, 182, 190, 190, 198, 198, 205, 205, 213, 213, 226, 226, 238, 238, 312, 312, 317, 317, 351, 351, 355, 355, 382, 382, 473, 473, 485, 485, 502, 502, 512, 512, 536, 536, 638, 638, 874, 874, 929, 929, 935, 935, 946, 946, 950, 950, 1038, 1038, 1055, 1055]}, "dispersion_cm-1": {"(ζ, 0, 0)": {"ζ = 0": [-34, -34, 0, 0, 0, 56, 56, 87, 89, 104, 104, 111, 112, 118, 119, 127, 127, 128, 129, 139, 142, 142, 145, 146, 156, 156, 157, 158, 158, 163, 163, 163, 176, 181, 184, 184, 191, 191, 199, 233, 249, 280, 311, 311, 342, 342, 351, 361, 372, 376, 376, 388, 457, 484, 484, 490, 490, 510, 513, 513, 514, 517, 641, 648, 878, 928, 928, 929, 935, 935, 936, 936, 942, 961, 975, 1036, 1045, 1102], "ζ = 1/4*": [6, 54, 57, 60, 79, 79, 92, 102, 102, 106, 114, 115, 119, 125, 129, 131, 131, 131, 132, 138, 138, 148, 148, 150, 152, 156, 161, 163, 167, 171, 178, 182, 182, 186, 187, 197, 204, 210, 214, 219, 229, 267, 308, 328, 336, 338, 343, 346, 352, 370, 381, 385, 456, 484, 489, 489, 497, 506, 509, 515, 525, 528, 634, 645, 877, 885, 929, 930, 934, 935, 938, 939, 958, 964, 1003, 1043, 1048, 1079], "ζ = 1/2": [29, 32, 73, 85, 91, 99, 100, 102, 107, 113, 120, 124, 124, 126, 131, 131, 132, 132, 137, 142, 142, 147, 148, 160, 162, 168, 176, 178, 181, 181, 182, 195, 195, 196, 200, 201, 213, 218, 225, 226, 232, 243, 303, 316, 326, 328, 331, 340, 352, 362, 383, 392, 465, 472, 484, 487, 507, 507, 511, 514, 533, 536, 638, 640, 869, 881, 929, 930, 935, 935, 943, 946, 951, 952, 1030, 1048, 1053, 1056]}, "(ζ, ζ, 0)": {"ζ = 0": [-34, -34, 0, 0, 0, 56, 56, 87, 89, 104, 104, 111, 112, 118, 119, 127, 127, 128, 129, 139, 142, 142, 145, 146, 156, 156, 157, 158, 158, 163, 163, 163, 176, 181, 184, 184, 191, 191, 199, 233, 249, 280, 311, 311, 342, 342, 351, 361, 372, 376, 376, 388, 457, 484, 484, 490, 490, 510, 513, 513, 514, 517, 641, 648, 878, 928, 928, 929, 935, 935, 936, 936, 942, 961, 975, 1036, 1045, 1102], "ζ = 1/3*": [30, 56, 56, 102, 103, 103, 108, 108, 112, 112, 118, 118, 125, 125, 130, 134, 141, 141, 146, 150, 155, 155, 163, 168, 171, 173, 173, 174, 174, 178, 193, 194, 194, 195, 196, 196, 208, 216, 222, 222, 228, 228, 303, 320, 320, 329, 329, 349, 357, 369, 369, 381, 465, 465, 480, 490, 510, 510, 513, 519, 534, 534, 639, 639, 873, 873, 935, 935, 937, 937, 940, 945, 953, 953, 1038, 1044, 1044, 1049], "ζ = 1/2": [29, 32, 73, 85, 91, 99, 100, 102, 107, 113, 120, 124, 124, 126, 131, 131, 132, 132, 137, 142, 142, 147, 148, 160, 162, 168, 176, 178, 181, 181, 182, 195, 195, 196, 200, 201, 213, 218, 225, 226, 232, 243, 303, 316, 326, 328, 331, 340, 352, 362, 383, 392, 465, 472, 484, 487, 507, 507, 511, 514, 533, 536, 638, 640, 869, 881, 929, 930, 935, 935, 943, 946, 951, 952, 1030, 1048, 1053, 1056]}, "(0, 0, ζ)": {"ζ = 0": [-34, -34, 0, 0, 0, 56, 56, 87, 87, 104, 104, 111, 112, 118, 120, 127, 127, 128, 129, 139, 142, 142, 145, 145, 156, 156, 157, 157, 158, 158, 163, 163, 176, 184, 184, 191, 191, 195, 199, 199, 249, 282, 311, 311, 342, 342, 351, 351, 372, 376, 376, 388, 484, 484, 490, 490, 510, 510, 513, 513, 514, 516, 641, 648, 924, 928, 928, 929, 929, 935, 935, 936, 936, 942, 961, 975, 1102, 1103], "ζ = 1/4*": [-20, -20, 20, 20, 44, 51, 51, 70, 70, 111, 112, 116, 116, 117, 121, 123, 128, 128, 128, 129, 141, 141, 143, 143, 156, 156, 157, 157, 158, 158, 166, 166, 180, 180, 183, 194, 194, 194, 199, 199, 254, 277, 314, 314, 333, 333, 359, 359, 374, 374, 375, 386, 485, 485, 489, 489, 510, 510, 512, 512, 515, 516, 642, 647, 926, 928, 928, 929, 929, 935, 935, 936, 936, 938, 964, 973, 1102, 1102], "ζ = 1/2": [38, 38, 38, 38, 42, 42, 42, 42, 86, 86, 112, 112, 122, 122, 126, 126, 126, 126, 127, 127, 140, 140, 140, 140, 156, 156, 156, 156, 158, 158, 172, 172, 172, 172, 191, 191, 197, 197, 197, 197, 266, 266, 323, 323, 323, 323, 368, 368, 368, 368, 380, 380, 487, 487, 487, 487, 511, 511, 511, 511, 515, 515, 644, 644, 929, 929, 929, 929, 931, 931, 935, 935, 935, 935, 970, 970, 1102, 1102]}}, "density_of_states": {"bin_width_cm-1": 100, "percent_of_modes": [9, 36, 9, 13, 6, 7, 3, 0, 2, 11, 5, 0], "percent_imaginary": 0.1}, "mean_frequency_cm-1": null, "zero_point_energy_meV_per_atom": null, "vibrational_entropy_J_per_K_mol_atoms": null, "isochoric_heat_capacity_J_per_K_mol_atoms": null}, "ground_state": {"method": "r²SCAN", "program": "our DFT code", "energy_above_hull_meV_per_atom": 0, "magnetic_order": "none"}, "notes_on_the_results": {"notes": ["There are imaginary modes at 1 of the 4 wavevectors that were calculated. The lowest calculated mode is 34i cm⁻¹ at Γ. It has 64% of its kinetic energy on O and 34% on K. O moves furthest. So the crystal would distort at 0 K, unless zero-point motion prevents it. Heat can make such a structure stable, which harmonic phonons can't show.", "The sums over the modes don't count as values, since they need every mode to be real. With every imaginary mode, which is 0.1% of all, taken as a real one of the same size, the sums over the zone give a mean frequency of 377 cm⁻¹, a zero-point energy of 70.0 meV per atom, and at 298 K an entropy of 22.7 and a heat capacity of 18.6 J/(K·mol of atoms). The lowest gap in the spectrum runs from 282 to 303 cm⁻¹."]}, "run_times": {"this_property": ["Our DFT code, r²SCAN single point (26 atoms, 32 k-points): 15 s on 4 vCPUs (AMD EPYC).", "Our DFT code, r²SCAN single point, 46 runs: from 9 s (26 atoms, 32 k-points) to 26 s (52 atoms, 16 k-points) on 16 vCPUs (AMD EPYC), summing to 13 min.", "Our DFT code, r²SCAN DFPT permittivity and Born charges with their ground state (26 atoms, 32 k-points, further k-points of its own for the field's response): 20 s on 16 vCPUs (AMD EPYC).", "phonopy, phonon spectrum and thermal properties from given force constants (26 atoms): 5 s on 4 vCPUs (AMD EPYC).", "phonopy, phonon density of states from given force constants (26 atoms): 3 s on 4 vCPUs (AMD EPYC).", "phonopy, phonon dispersion from given force constants (26 atoms): 2 s on 4 vCPUs (AMD EPYC).", "Together these used 3.6 vCPU-hours."]}}